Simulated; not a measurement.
{"material": "PtTeS on WTeS", "family": "stacked monolayers of transition-metal dichalcogenides", "design": {"first": "WTeS", "second": "PtTeS"}, "what": "The band offsets of one monolayer on another. The barrier for an electron is the second sheet's conduction edge less the first's, and for a hole the first's valence edge less the second's. Where a sheet's two faces are of different elements, the one named last faces the other sheet. A polar sheet's free structure may be given either way up. No sheet's stability was tested. Structures are Cartesian, in Å.", "method": "Each free sheet is relaxed in r²SCAN+rVV10 within its structure type, after a rough relaxation in PBEsol. Its band edges against the vacuum are HSE06's, with r²SCAN's shift by spin–orbit coupling. A slightly strained common cell, relaxed in r²SCAN+rVV10, adds the dipole that joining makes. It stands for a twisted or incommensurate stack, on which the spacing and binding depend. The sheets' mixing of states and screening of each other are left out, as are excitons, and an alloy is one ordered cell. All is in VASP, without spin polarisation.", "check_against_measurements": {"summary": "Five measured barriers for electrons, all between dichalcogenides of Mo, W or Pt, were missed by 0.07 eV on average, and the difference between two that share a sheet by 0.13 eV, against 0.29 for predicting no change. Three are differences of excitons' energies that neglect their binding, so are probably too small (Baranowski 2017, Catanzaro 2023, Zhao 2024), one is converted from a valence offset (Li 2021, with Goryca 2019's gaps), and the only one from tunnelling spectra was missed by 0.26 eV (Zhang 2025). No polar sheet, no sheet of Zr, Hf or Pd, and no gap or binding energy was checked.", "properties": {"barrier for electrons": {"bar": "missed, with only five measured junctions and four independent changes, where it asks for six of each (their error in a change was 0.13 eV, against 0.29 for predicting none)", "least_change_taken_as_resolved": "0.3 eV"}}, "failed": {"barrier for holes": "an error in a change of 1.12 eV, against a bar of 0.35 and 1.07 for predicting no change, mostly through three doubtful measurements among nine"}}, "first": {"name": "WTeS", "formula": "WTeS", "structure_type": "trigonal prisms, like MoS₂", "edges_against_the_facing_vacuum_eV": {"r2SCAN": {"valence": -5.868, "conduction": -4.512}, "HSE06": {"valence": -6.12, "conduction": -4.383}, "HSE06_with_spin_orbit_shift": {"valence": -6.078, "conduction": -4.428}}, "edges_in_this_cell's_zone": ["0.06 Å⁻¹ from Γ", "K"], "gap_eV": 1.649, "least_direct_gap_eV": 1.746, "vacuum_rise_from_far_to_facing_side_eV": 1.481, "before_relaxing": {"symbols": ["S", "W", "Te"], "cell": [[3.1702, 0.0, 0.0], [-1.5851, 2.745474, 0.0], [0.0, 0.0, 17.635568]], "positions": [[0.0, 1.830316, 7.0], [0.0, 0.0, 8.583144], [0.0, 1.830316, 10.635568]]}, "relaxed": {"symbols": ["S", "W", "Te"], "cell": [[3.349885, 0.0, 0.0], [-1.674943, 2.901086, 0.0], [0.0, 0.0, 17.371237]], "positions": [[-0.0, 1.934057, 7.0], [-0.0, 0.0, 8.476005], [-0.0, 1.934057, 10.371237]]}}, "second": {"name": "PtTeS", "formula": "PtTeS", "structure_type": "octahedra, like CdI₂", "edges_against_the_facing_vacuum_eV": {"r2SCAN": {"valence": -6.576, "conduction": -5.498}, "HSE06": {"valence": -6.78, "conduction": -5.339}, "HSE06_with_spin_orbit_shift": {"valence": -6.597, "conduction": -5.367}}, "edges_in_this_cell's_zone": ["Γ", "K"], "gap_eV": 1.23, "least_direct_gap_eV": 1.786, "vacuum_rise_from_far_to_facing_side_eV": 1.621, "before_relaxing": {"symbols": ["S", "Pt", "Te"], "cell": [[3.4463, 0.0, 0.0], [-1.72315, 2.984583, 0.0], [0.0, 0.0, 17.243592]], "positions": [[-0.0, 1.989722, 7.0], [0.0, 0.0, 8.359818], [1.72315, 0.994861, 10.243592]]}, "relaxed": {"symbols": ["S", "Pt", "Te"], "cell": [[3.755893, 0.0, 0.0], [-1.877947, 3.252699, 0.0], [0.0, 0.0, 16.6527]], "positions": [[-0.0, 2.168466, 7.0], [-0.0, 0.0, 8.208981], [1.877947, 1.084233, 9.6527]]}}, "alignment": "type II, with electrons in PtTeS and holes in WTeS, 0.88 eV apart", "barriers_from_first_into_second_eV": {"electron": -0.768, "hole": 0.348}, "stack": {"principal_strains": [[-0.0144, -0.0144], [0.015, 0.015]], "spacing_A": 3.222, "rigid_binding_meV_per_A2": 16.84, "rise_of_second_sheet_by_the_dipole_eV": 0.171, "before_relaxing": {"symbols": ["S", "W", "Te", "S", "W", "Te", "S", "W", "Te", "S", "W", "Te", "S", "Pt", "Te", "S", "Pt", "Te", "S", "Pt", "Te"], "cell": [[6.603299, 0.0, 0.0], [-3.30165, 5.718626, 0.0], [0.0, 0.0, 23.425937]], "positions": [[0.0, 1.906208, 10.371237], [0.0, 0.0, 8.895232], [0.0, 1.906208, 7.0], [-1.650825, 4.765521, 10.371237], [-1.650825, 2.859313, 8.895232], [-1.650825, 4.765521, 7.0], [3.30165, 1.906208, 10.371237], [3.301649, 0.0, 8.895232], [3.30165, 1.906208, 7.0], [1.650825, 4.765521, 10.371237], [1.650824, 2.859313, 8.895232], [1.650825, 4.765521, 7.0], [2.511099, 0.17, 13.773237], [3.611649, 2.076209, 14.982218], [1.410549, 2.076209, 16.425937], [-0.79055, 2.076209, 13.773237], [0.31, 3.982417, 14.982218], [-1.891101, 3.982417, 16.425937], [2.511099, 3.982417, 13.773237], [0.31, 0.17, 14.982218], [4.712199, 0.17, 16.425937]]}, "relaxed": {"symbols": ["S", "W", "Te", "S", "W", "Te", "S", "W", "Te", "S", "W", "Te", "S", "Pt", "Te", "S", "Pt", "Te", "S", "Pt", "Te"], "cell": [[6.603299, 0.0, 0.0], [-3.30165, 5.718626, 0.0], [0.0, 0.0, 23.227489]], "positions": [[0.007362, 1.905301, 10.40201], [8.1e-05, -0.001274, 8.917007], [0.000542, 1.90636, 7.0], [-1.653181, 4.761027, 10.414994], [-1.650731, 2.857994, 8.917854], [-1.650911, 4.765305, 7.001156], [3.302936, 1.907021, 10.419817], [3.298762, 0.001658, 8.917911], [3.301947, 1.906486, 7.00152], [1.645269, 4.770193, 10.410176], [1.653826, 2.860716, 8.916924], [1.650493, 4.766084, 7.000697], [2.515936, 0.174686, 13.630407], [3.611807, 2.076275, 14.824277], [1.40642, 2.076172, 16.227489], [-0.803032, 2.07806, 13.63926], [0.309391, 3.982818, 14.815475], [-1.889969, 3.984959, 16.225526], [2.518172, 3.97453, 13.632844], [0.310622, 0.16945, 14.813522], [4.714149, 0.167597, 16.226592]]}}, "run_times": ["r²SCAN+rVV10 relaxation of a free sheet in VASP, on 10×10 k-points (3 atoms): 247 s on 16 vCPUs (Intel Xeon).", "r²SCAN and HSE06 bands of a free sheet in VASP, on 18×18 k-points (3 atoms): 421 s on 16 vCPUs (AMD EPYC).", "r²SCAN bands of a free sheet with spin–orbit coupling in VASP, on 36×36 k-points (3 atoms): 406 s on 16 vCPUs (Intel Xeon).", "r²SCAN+rVV10 relaxation of a free sheet in VASP, on 8×8 k-points (3 atoms): 341 s on 16 vCPUs (Intel Xeon).", "r²SCAN and HSE06 bands of a free sheet in VASP, on 12×12 k-points (3 atoms): 122 s on 16 vCPUs (AMD EPYC).", "r²SCAN bands of a free sheet with spin–orbit coupling in VASP, on 24×24 k-points (3 atoms): 206 s on 16 vCPUs (Intel Xeon).", "r²SCAN+rVV10 search for the stack's spacing in VASP, on 4×4 k-points (21 atoms): 421 s on 16 vCPUs (Intel Xeon).", "r²SCAN+rVV10 relaxation of the stack in VASP, on 4×4 k-points (21 atoms): 660 s on 16 vCPUs (AMD EPYC).", "r²SCAN+rVV10 energy and dipole of the stack in VASP, on 4×4 k-points (21 atoms): 275 s on 16 vCPUs (Intel Xeon).", "r²SCAN+rVV10 energy and dipole of the stack's lower sheet in VASP, on 4×4 k-points (12 atoms): 180 s on 16 vCPUs (AMD EPYC).", "r²SCAN+rVV10 energy and dipole of the stack's upper sheet in VASP, on 4×4 k-points (9 atoms): 88 s on 16 vCPUs (AMD EPYC)."]}